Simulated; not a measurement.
{"formula": "C10H17BN4O5", "space_group": "P2_1", "property": "band gap", "method": {"name": "HSE06, without phonons or spin–orbit coupling, but for the values that name the coupling", "program": "dft", "known_error": "In our tests on crystals of molecules or rare-gas atoms, HSE06's gap was 2 to 4.6 eV narrower than our G₀W₀'s and 3.8 narrower than one measured band gap, though 0.3 above one edge of absorption."}, "notes": ["Coordinates of k are in the reciprocal axes of the conventional cell."], "structure": {"cell": {"a": 6.805, "b": 7.914, "c": 11.763, "beta": 93.96}, "sites": [["C", "2a", 0.0547, 0, 0.3873], ["C", "2a", 0.1086, 0.4194, 0.9574], ["C", "2a", 0.1524, 0.0135, 0.5862], ["C", "2a", 0.1998, 0.0209, 0.4705], ["C", "2a", 0.1881, 0.484, 0.4761], ["C", "2a", 0.2195, 0.6386, 0.2313], ["C", "2a", 0.2633, 0.4433, 0.8731], ["C", "2a", 0.2936, 0.4403, 0.6776], ["C", "2a", 0.3048, 0.6249, 0.8392], ["C", "2a", 0.3981, 0.5981, 0.7257], ["H", "2a", 0.0302, 0.9539, 0.801], ["H", "2a", 0.0801, 0.9992, 0.2976], ["H", "2a", 0.0869, 0.2849, 0.9739], ["H", "2a", 0.1552, 0.9172, 0.1223], ["H", "2a", 0.1643, 0.4779, 0.0374], ["H", "2a", 0.1655, 0.6946, 0.8272], ["H", "2a", 0.2202, 0.3542, 0.2627], ["H", "2a", 0.2352, 0.0253, 0.968], ["H", "2a", 0.2702, 0.0365, 0.7527], ["H", "2a", 0.3509, 0.0397, 0.4514], ["H", "2a", 0.3851, 0.7053, 0.6676], ["H", "2a", 0.4014, 0.3863, 0.9083], ["H", "2a", 0.3935, 0.3537, 0.6383], ["H", "2a", 0.4349, 0.0303, 0.645], ["H", "2a", 0.4071, 0.8268, 0.9212], ["H", "2a", 0.4433, 0.0976, 0.9599], ["H", "2a", 0.446, 0.0702, 0.2551], ["B", "2a", 0.1096, 0.4732, 0.2656], ["O", "2a", 0.0742, 0.9988, 0.0772], ["O", "2a", 0.2036, 0.3611, 0.7674], ["O", "2a", 0.344, 0.0287, 0.917], ["O", "2a", 0.3626, 0.48, 0.4564], ["O", "2a", 0.4304, 0.7032, 0.9238], ["N", "2a", 0.0396, 0.4935, 0.3899], ["N", "2a", 0.1345, 0.4765, 0.5873], ["N", "2a", 0.294, 0.0253, 0.6684], ["N", "2a", 0.2983, 0.7601, 0.2035]], "relaxed_in": "r²SCAN+rVV10", "starting_structure": "a measured one from the Crystallography Open Database"}, "values": {"band_gap_eV": 4.69, "gap_type": "direct", "valence_top_at": "zone-boundary point k = (0.5, 0, 0)", "conduction_bottom_at": "zone-boundary point k = (0.5, 0, 0)", "least_direct_gap_eV": 4.69, "band_gap_with_spin_orbit_eV": 4.69}, "ground_state": {"method": "r²SCAN+rVV10", "program": "dft", "energy_above_hull_meV_per_atom": 252, "band_gap_eV": 3.76, "magnetic_order": "none"}, "notes_on_the_results": {"notes": ["The conduction bands are as low at the zone-boundary point k = (0.5, 0, −0.5), to within 0.01 eV.", "Spin–orbit coupling doesn't change the gap in r²SCAN on this structure, and so is taken not to change HSE06's.", "The remaining notes are on the crystal's structure and ground state.", "Its volume ends 6% smaller than in the measured structure from which it began. The calculation leaves out thermal and zero-point expansion."]}, "run_times": {"this_property": ["HSE06 single point with band energies (74 atoms, 12 k-points, bands at 7 k-points): 1.7 min on 16 vCPUs (Intel Xeon).", "r²SCAN single point, 2 runs (74 atoms): 11 s (18 k-points) and 49 s (72 k-points) on 16 vCPUs (Intel Xeon).", "r²SCAN single point with band energies, 2 runs (74 atoms, 18 k-points): 52 s (bands at 44 k-points) and 86 s (bands at 70 k-points) on 16 vCPUs (Intel Xeon).", "r²SCAN+SOC single point with band energies (74 atoms, 18 k-points, with a search for the band edges over many further k-points): 5.7 min on 16 vCPUs (Intel Xeon).", "Together these used 2.8 vCPU-hours.", "Of these, the runs added for a study of the band edges with spin–orbit coupling (methods run: r²SCAN, r²SCAN+SOC) used 2.4 vCPU-hours.", "A calculation may also rest on runs that weren't added for it."]}}